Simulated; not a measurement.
{"formula": "WMoB2", "space_group": "I-4m2", "property": "relaxed structure and formation energy", "method": {"name": "r²SCAN", "program": "our DFT code", "known_error": "On alloys and other crystals with few anions or none in our tests, it missed measured formation enthalpies by 0.05 eV per atom and volumes by 1.5% on average. Its competing phases and elements may have used any of our builds. Put on one zero, their energies agreed within 0.13 meV per atom in nine of ten, but about one magnetic run in fifty ended in another state."}, "notes": ["A learned potential took the relaxation's first steps, and DFT finished it. No distortion of lower symmetry was looked for, except any that an order of spins or orbitals brings, so the crystal may be unstable against one.", "The values with spin–orbit coupling rest on a further run, with no atom moved. All the others leave it out. In our tests on six compounds, our DFT code and VASP differed by 0.01 eV per atom on average in the coupling's effect on the formation energy.", "The hull is built from a list of measured and predicted phases of these elements, in the same method. Most of those were relaxed by a learned potential and then loosely by DFT, which in a few left the potential's cell as it was.", "In our tests the cohesive energies of 22 transition metals missed by 0.4 eV per atom on average, and a compound carries its elements' errors in proportion.", "The states at the Fermi level are averaged over about 0.1 eV.", "A label such as B1 counts that element's sites, in the structure's order.", "The formation energy is relative to bcc W, bcc Mo and α-rhombohedral B."], "structure": {"cell": {"a": 3.122, "c": 16.936}, "sites": [["W", "4e", 0, 0, 0.1975], ["Mo", "4f", 0, 0.5, 0.0539], ["B", "4e", 0, 0, 0.3442], ["B", "4f", 0, 0.5, 0.5943]], "relaxed_in": "r²SCAN", "before_relaxation": {"source": "a calculated one from the Open Quantum Materials Database", "space_group": "I-4m2", "cell": {"a": 3.134, "c": 17.042}, "sites": [["W", "4e", 0, 0, 0.1975], ["Mo", "4f", 0, 0.5, 0.0538], ["B", "4e", 0, 0, 0.3445], ["B", "4f", 0, 0.5, 0.5942]]}}, "values": {"formation_energy_eV_per_atom": -0.457, "energy_above_hull_meV_per_atom": 0, "cohesive_energy_eV_per_atom": 6.95, "band_gap_eV": 0.0, "states_at_fermi_level_per_eV_per_atom": 0.31, "unenhanced_sommerfeld_coefficient_mJ_per_K2_per_mol_of_atoms": 0.72, "density_g_per_cm3": 12.13, "volume_Å3_per_atom": 10.32, "magnetic_order": "none", "formation_energy_with_spin_orbit_eV_per_atom": -0.445, "band_gap_with_spin_orbit_eV": 0.0, "states_at_fermi_level_with_spin_orbit_per_eV_per_atom": 0.3, "dimensions_of_bonding": 3, "is_polar": false, "nearest_neighbours_Å": {"B–B": 1.88, "Mo–B": 2.31, "W–B": 2.32}, "neighbours": {"W": "7 B (4 at 2.32, 2 at 2.34 and 1 at 2.48 Å), 8 W (4 at 2.83 and 4 at 3.12 Å) and 2 Mo at 2.89 Å", "Mo": "7 B (4 at 2.31, 2 at 2.33 and 1 at 2.51 Å), 8 Mo (4 at 2.86 and 4 at 3.12 Å) and 2 W at 2.89 Å", "B1": "2 B at 1.88 Å (113° apart), 5 W (4 at 2.32 and 1 at 2.48 Å) and 2 Mo at 2.33 Å", "B2": "2 B at 1.88 Å (113° apart), 5 Mo (4 at 2.31 and 1 at 2.51 Å) and 2 W at 2.34 Å"}, "lowest_mixture_of_other_formulas": [{"formula": "WMo3B4", "space_group": "Imm2", "share_of_atoms": 0.5, "formation_energy_eV_per_atom": -0.492, "structure_is_from": "OQMD"}, {"formula": "W3MoB4", "space_group": "Imm2", "share_of_atoms": 0.5, "formation_energy_eV_per_atom": -0.42, "structure_is_from": "OQMD"}], "energy_above_that_mixture_meV_per_atom": -1}, "notes_on_the_results": {"notes": ["Another structure of this formula, one from OQMD in space group I4_1md, lies 1 meV per atom below the crystal, which counts as a tie, and has nearly the same volume.", "No lower state came from starting with parallel spins."]}, "run_times": {"relaxation_and_ground_state": ["The learned potential PET-MAD, first guess at the structure, which DFT may not use (8 atoms): 17 s on 4 vCPUs (AMD EPYC).", "Our DFT code, r²SCAN single point, 5 runs (8 atoms): from 9 s (512 k-points, light settings) to 14 s (1,024 k-points) on 4 vCPUs (AMD EPYC), summing to 58 s.", "Our DFT code, r²SCAN relaxation (8 atoms, 576 k-points, 6 steps): 19 s on 4 vCPUs (AMD EPYC).", "Our DFT code, r²SCAN single point with band energies (8 atoms, 675 k-points, bands at 255 k-points): 26 s on 4 vCPUs (AMD EPYC).", "Our DFT code, r²SCAN single point with density of states (8 atoms, 243 k-points, 1,944-point k-mesh for the density of states): 17 s on 4 vCPUs (AMD EPYC).", "Our DFT code, r²SCAN+SOC single point with density of states (8 atoms, 243 k-points, 1,944-point k-mesh for the density of states): 16 s on 16 vCPUs (AMD EPYC).", "Together these used 13 vCPU-minutes."]}}